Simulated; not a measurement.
{"formula": "Gd3InO6", "space_group": "Cmc2_1", "property": "piezoelectric response", "method": {"name": "r²SCAN, from the Berry phases and stresses of strained cells, the Born charges and the vibrations at Γ, at 0 K, with those charges from Berry phases, and with the electronic permittivity in HSE06, in its magnetic order", "program": "dft", "known_error": "In our tests of r²SCAN on three crystals like wurtzite, d₃₃ was 2 to 20% from the measured one, and a soft crystal's coefficients, or those whose electrons' and atoms' parts largely cancel, can be much further off; none of those tests was on a magnet."}, "notes": ["Perturbation theory here doesn't take r²SCAN with spin, so the electronic permittivity, on which k² and g rest in part, is HSE06's. In our tests HSE06's electronic permittivity was 5% below the measured one in MnO, and 7 to 25% below PBEsol+U's in four oxides.", "The coefficients are the independent ones of one domain, in Voigt's notation, with x along a and y in the plane of a and b. e is for a held strain, and d for a free crystal. Both change sign in the inverted crystal.", "The remaining notes are on the crystal's structure and ground state.", "The gap in r²SCAN is typically 20 to 30% too narrow, by our tests.", "r²SCAN can choose the wrong magnetic order, or give one to a crystal that really has none."], "caution": "The crystal's structure or ground state is in some doubt; see the notes after the results.", "structure": {"cell": {"a": 9.037, "b": 11.318, "c": 5.633}, "sites": [["Gd", "4a", 0, 0.1014, 0], ["Gd", "8b", 0.1957, 0.3939, 0.0521], ["In", "4a", 0, 0.3166, 0.5689], ["O", "4a", 0, 0.2807, 0.2169], ["O", "4a", 0, 0.4734, 0.7641], ["O", "8b", 0.1604, 0.0176, 0.2757], ["O", "8b", 0.1635, 0.2347, 0.7705]], "relaxed_in": "r²SCAN", "starting_structure": "a calculated one from the Alexandria database"}, "values": {"largest_longitudinal_e_C_per_m2": 0.68, "largest_longitudinal_d_pC_per_N": 5.8, "largest_shear_d_pC_per_N": 12.0, "size_of_hydrostatic_d_pC_per_N": 1.9, "largest_longitudinal_g_mV_m_per_N": 40.2, "largest_thickness_coupling_k2_percent": 1.6, "largest_shear_thickness_coupling_k2_percent": 4.5, "largest_clamped_film_e31f_C_per_m2": 0.68, "largest_harvesting_figure_GPa": 3.3, "e_C_per_m2": {"e15": 0.31, "e24": 0.54, "e31": -0.06, "e32": 0.48, "e33": 0.35}, "d_pC_per_N": {"d15": 6.7, "d24": 12.0, "d31": -1.5, "d32": 2.4, "d33": 1.0}, "elastic_constants_GPa": {"C11": 233, "C12": 80.9, "C13": 88.4, "C22": 218, "C23": 73.4, "C33": 297, "C44": 44.9, "C55": 46.1, "C66": 42.7}}, "ground_state": {"method": "r²SCAN", "program": "dft", "energy_above_hull_meV_per_atom": 45, "magnetic_order": "antiferromagnetic", "kind_of_order_is_decided_in_this_method": false}, "notes_on_the_results": {"notes": ["The longitudinal e is largest in size along (x, y, z) = (0.00, 0.75, 0.66), at +0.68 C/m². Of that, −0.06 comes from the electrons with the atoms held, and +0.74 from the atoms' shifts.", "A plate's most nearly longitudinal thickness vibration has a coupling k² of up to 1.6%, with the plate's normal along (x, y, z) = (0.00, 0.79, 0.62). Along it, the static permittivity with the cell held is 15.7, and the stiffness against stretching is 203 GPa. A shear thickness vibration's k² is up to 4.5%, with the normal along b. Its motion is along (x, y, z) = (0.00, 0.00, 1.00), with an e of 0.54 C/m² in size and a stiffness at zero field of 44.9 GPa. The static permittivity along that normal is 15.5.", "In a film that its substrate holds in the plane, the transverse coefficient e₃₁,f, which is the charge on its faces for a stretch in the plane, is up to 0.68 C/m² in size, with the film's normal along (x, y, z) = (0.00, 0.92, 0.40). With that normal, e₃₁,f is −0.68 C/m² for a stretch along (x, y, z) = (0.00, −0.40, 0.92), against −0.28 for one across that. Of the −0.68, +0.24 comes from the electrons with the atoms held, and −0.92 from the atoms' shifts. The harvesting figure e₃₁,f²/ε is up to 3.3 GPa, with the normal along (x, y, z) = (0.00, 0.92, 0.40), where the film's relative permittivity is 15.9.", "In size, the largest longitudinal d is 5.8 pC/N, along (x, y, z) = (0.00, 0.80, 0.60). The largest voltage coefficient g of a plate with electrodes on its faces, which is d over the free crystal's permittivity, both along its normal, is 40.2 mV m/N, along (x, y, z) = (0.00, 0.80, 0.60). The largest shear coefficient of any cut is 12.0 pC/N in size, with the field along b, and the shear in a plane that contains the field. The hydrostatic coefficient, which is the polarisation that an equal pressure on all sides gives, is 1.9 pC/N in size. For a field along the polar axis, in whichever sense gives the larger result, the least of the three principal strain coefficients is −1.5 pC/N.", "For comparison, the crystal was relaxed again and calculated wholly in PBEsol. Its volume there is 2.1% smaller. Its gap on the k-mesh is then 2.19 eV. That gives a largest longitudinal e of 0.72 C/m² and d of 6.1 pC/N. That relaxation, and any run in PBEsol with phonons or Berry phases, count in this record's times, but not in its values.", "The remaining notes are on the crystal's structure and ground state.", "Another structure of this formula, one from the Materials Project in space group R-3, lies 37 meV per atom below the crystal.", "The magnetic order is undecided, since the lowest states are too close to rank with confidence.", "The gap depends on the order: in r²SCAN and on the same k-points, another state, with a net moment of 7.0 μB per formula unit, has a gap that is 0.07 eV wider."]}, "run_times": {"this_property": ["r²SCAN finite-difference Γ-point phonons with their ground state (20 atoms, 54 k-points, spin-polarised): 18 min on 16 vCPUs (AMD EPYC).", "r²SCAN single point with Berry-phase polarisation, 42 runs (20 atoms, 80 k-points, spin-polarised): 20 to 49 s each on 16 vCPUs (AMD EPYC), summing to 24 min.", "HSE06 single point (20 atoms, 16 k-points, spin-polarised): 53 s on 16 vCPUs (AMD EPYC).", "HSE06 DFPT permittivity and Born charges with their ground state (20 atoms, 16 k-points, further k-points of its own for the field's response, spin-polarised): 8.1 min on 32 vCPUs (AMD EPYC).", "PBEsol single point (20 atoms, 36 k-points, spin-polarised): 37 s on 4 vCPUs (AMD EPYC).", "PBEsol single point (20 atoms, 180 k-points, spin-polarised): 30 s on 16 vCPUs (AMD EPYC).", "PBEsol relaxation (20 atoms, 36 k-points, spin-polarised, 6 steps): 18 s on 16 vCPUs (AMD EPYC).", "PBEsol single point with band energies, 2 runs (20 atoms, 180 k-points, spin-polarised): 33 s (bands at 10 k-points) and 57 s (bands at 77 k-points) on 16 vCPUs (AMD EPYC).", "PBEsol DFPT Γ-point phonons, permittivity and Born charges with their ground state (20 atoms, 54 k-points, further k-points of its own for the field's response, spin-polarised): 3.4 min on 16 vCPUs (AMD EPYC).", "PBEsol single point with Berry-phase polarisation, 3 runs (20 atoms, 80 k-points, spin-polarised): 55 to 57 s each on 4 vCPUs (AMD EPYC), summing to 2.8 min.", "PBEsol single point with Berry-phase polarisation, 4 runs (20 atoms, 80 k-points, spin-polarised): 25 to 31 s each on 16 vCPUs (AMD EPYC), summing to 1.8 min.", "Together these used 18 vCPU-hours."]}}